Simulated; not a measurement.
{"film": "amorphous In–Ga–Zn oxide (In:Ga:Zn = 5:1:3)", "defect": "one added H", "method": "Plane-wave PAW DFT in VASP 6.6.1, with the potentials In_d, Ga_d_GW, Zn, O and H, at 450 eV, in a periodic amorphous cell of about 72 metal atoms, made self-consistent at the one k-point (¼, ¼, ¼). Each run begins with a rough one in PBEsol, which in a charged cell gives a BRMIX warning, as it starts from neutral atoms. Every run is a single point at a structure that r²SCAN relaxed in our DFT code, in a cell that a learned potential had quenched. A defect's structure is a minimum from a search about one site. It needn't be the lowest there, nor its charge the stable one. The cell has one defect for about 100 O, and a uniform background cancels any charge. Its O are matched to the perfect film's by the least movement, which also names any vacant site, and a distance from the defect is from the nearest of that site and its H. r²SCAN and LAK are meta-GGAs, and HSE06 is a screened hybrid. A shift is a core electron's binding energy, as XPS sees it, less its element's mean in the perfect cell. An initial-state shift has no hole, and is that of the depth of r²SCAN's 1s level, for the metals too. A shift with the hole comes from the cost in total energy of taking an electron from one atom's O 1s, In 3d, Ga 2p or Zn 2p shell and out of the cell, while the valence electrons relax, without spin, and the atoms and the other core electrons are held. That cost less the 1s level's depth is set against its mean over eight O, or two atoms of that metal, drawn at random from the perfect cell, and the difference is added to the initial-state shift. A defect's cell is aligned with the perfect one on the levels of the half of the atoms that lie furthest from the defect. The atoms described are any hydroxyl's O, the nearest metal to any H on metal and, where electrons are trapped, the nearby metal or pair of metals whose spheres gain most s electrons in r²SCAN. Beside an H, those must also match the metals that hold the electrons in our DFT code. If that leaves no O or no metal, the most changed one is added, which is that within 4 Å whose 1s level the defect moves most, up or down. In, Ga and Zn count as bonded to O within 2.65, 2.35 and 2.5 Å, and to H within 2.45, 2.2 and 2.25, and H to O within 1.3.", "film's_making": "The film is modelled by 6 cubic, periodic and stoichiometric cells of 168 atoms, with no surface and no hydrogen of their own. A learned potential cooled each from a melt, at 10 K/ps from 1,900 to 700 K, at no pressure. 2 more of this film's cells were dropped for beginning to crystallise. r²SCAN relaxed the cells to zero pressure, though a cube keeps a shear stress of about 1 GPa, and aged them: it put a vacancy (neutral, and +2) or a proton at each O, or a hydride beside each metal atom, relaxed, undid that and relaxed again, and kept any form that was over 0.04 eV lower with no O–O or metal–metal bond. A wider search can still find lower ones. A sputtered or ALD film isn't made so, and its structure may differ.", "known_errors": "An initial-state shift can have the wrong sign beside a defect: in our first 450 or so defects, r²SCAN's hole added 0.4 to 1.0 eV at a hydroxyl, and took 0.3 to 1.0 eV from a metal with trapped electrons, 0.2 ± 0.1 from a hydride's metal and 0.1 ± 0.2 from an O beside a vacancy. Beside a charged defect that was alone, with no free carriers, the shifts would be roughly 0.2 eV higher for each positive charge and lower for each negative one, which can be 100% of them, and that isn't added. The few drawn atoms leave the zero of the shifts with a hole unsure by about 0.04 eV, or 8% of a shift of 0.5 eV. In five defects' cells, a cutoff of 600 eV or four k-points moved r²SCAN's shifts by at most 0.01 eV, or 2% of their mean size. Between gases, such shifts were within about 5% of those of PySCF with all electrons, though each metal had only two or three gases. No larger cell was tried, and no second code has repeated a film.", "lab_check": "Against hydroxyls' measured O 1s shifts in eight crystalline hydroxides and oxyhydroxides, r²SCAN's were 14% (0.16 eV) off on average, mostly too small, which passes our bar of 25%. LAK's and HSE06's were 12% off. In amorphous InGaZnO₄, ZnGa₂O₄ and ZnAl₂O₄, seven separations of O 1s from a metal's line, less the same in that metal's own oxide, were 92% (0.23 eV) off in r²SCAN, which misses that bar, though the sources themselves scatter by 0.1 to 0.3 eV. The shifts of metal–metal bonds in GaSe and InSe had the right sign and were 33% too small, but are too few for a test. No shift at a vacancy or a hydride was checked.", "series": "XPS shifts: added H atoms in amorphous In–Ga–Zn oxide (In:Ga:Zn = 5:1:3)", "cell": {"name": "cell 3, site 105", "atoms_with_no_defect": "In40 Ga8 Zn24 O96", "side_Å": 12.96, "film's_density_g/cm³": 6.31}, "charge": "−1", "hydrogen_is": "a hydroxyl", "atoms_within_4_Å_of_the_defect_or_described_below,_by_their_numbers_in_this_cell,_xyz_in_Å": "H 168: 0.00 0.00 0.00; O 152: 0.63 -0.77 0.10; O 105: -0.99 1.32 -0.25; Zn 70: 2.01 -0.22 -1.29; In 9: -0.75 -2.43 -0.23; Zn 54: -2.60 0.18 -0.41; In 28: 1.75 0.03 2.03; O 135: -1.65 -1.70 1.58; Zn 66: -0.43 2.00 -2.04; O 110: 2.70 1.03 0.21; O 147: 0.68 1.88 2.12; Ga 41: -0.87 2.59 1.08; O 116: -2.21 -1.46 -1.33; In 23: 2.07 2.95 0.59; In 19: 0.72 -0.34 -3.57; O 155: 0.59 -1.02 3.48; O 87: 1.20 3.13 -1.61; O 113: 2.84 -1.72 1.83; O 103: -1.92 2.16 2.65; O 79: -1.07 1.14 -3.64; O 85: 0.36 -3.83 0.96; Zn 65: 1.27 -2.80 2.52", "about_this_form": ["A wider search in r²SCAN has since found a lower form at this site and charge.", "In r²SCAN this form's highest filled level lies over the conduction edge or within 0.3 eV of it, so in a larger cell the band may take its electrons.", "Its H is bonded as at charge +1, and metals nearby trap the two further electrons. Except in Ga-rich films with no In, such forms nearly always lie over their site's form at +1 in HSE06, even with the Fermi level at the conduction edge.", "The film doesn't go back once this defect is undone, so its changes include a lasting rearrangement."], "atoms": [{"line": "O 1s of atom 152", "is": "a hydroxyl's O", "neighbours_(and_how_many_O_each_metal_has)": "Zn at 2.03 Å (3 O), In at 2.18 Å (5 O), In at 2.36 Å (6 O); H at 1.002 Å", "from_the_defect_Å": 1.0, "in_the_perfect_film": "Zn at 1.93 Å (4 O), Zn at 2.10 Å (4 O), In at 2.12 Å (4 O), In at 2.24 Å (5 O)", "moved_from_there_Å": 1.68, "initial-state_shift_in_r²SCAN_eV": 0.46, "of_which_the_change_from_the_perfect_film_eV": 0.12, "shift_with_the_hole_eV": {"r²SCAN": 0.9, "LAK": 0.98, "HSE06": 0.87}}, {"line": "In 3d of atom 19", "is": "a metal with a share of the trapped electrons", "neighbours": "O at 2.12, 2.14, 2.25 and 2.32 Å; nearest metal Zn at 2.62 Å", "from_the_defect_Å": 3.66, "in_the_perfect_film": "O at 2.08, 2.11, 2.13, 2.21 and 2.24 Å; nearest metal Zn at 3.06 Å", "moved_from_there_Å": 0.2, "s_electrons_gained_in_r²SCAN": 0.13, "initial-state_shift_in_r²SCAN_eV": -0.3, "of_which_the_change_from_the_perfect_film_eV": -0.39, "shift_with_the_hole_eV": {"r²SCAN": -0.85, "LAK": -0.9, "HSE06": -0.95}}, {"line": "Zn 2p of atom 70", "is": "a metal with a share of the trapped electrons", "neighbours": "O at 2.03, 2.03 and 2.07 Å; nearest metal In at 2.62 Å", "from_the_defect_Å": 2.39, "in_the_perfect_film": "O at 1.93, 1.98, 2.05 and 2.08 Å; nearest metal In at 3.01 Å", "moved_from_there_Å": 1.36, "s_electrons_gained_in_r²SCAN": 0.09, "initial-state_shift_in_r²SCAN_eV": 0.72, "of_which_the_change_from_the_perfect_film_eV": 0.74, "shift_with_the_hole_eV": {"r²SCAN": 0.11, "LAK": 0.06, "HSE06": 0.06}}], "other_atoms_within_4_Å": {"columns": "the atom (and its neighbours), its distance from the defect in Å, its initial-state shift in r²SCAN, and the change in that from the perfect film, in eV", "rows": ["O 105 (GaZn2) 1.67 0.10 0.23", "In 9 (5 O, was 4 O) 2.55 -0.16 -0.47", "Zn 54 (4 O) 2.64 -0.29 0.02", "In 28 (6 O, was 5 O) 2.67 -0.31 -0.08", "O 135 (In2Zn, was InZn2) 2.85 -1.04 -0.46", "Zn 66 (4 O) 2.89 -0.03 0.11", "O 110 (In2Zn2) 2.90 0.17 0.36", "O 147 (In3Ga, was In2GaZn) 2.91 0.10 0.01", "Ga 41 (5 O) 2.94 0.36 0.13", "O 116 (In2Zn) 2.97 -0.57 -0.29", "In 23 (6 O) 3.65 0.04 0.12", "O 155 (In3Zn) 3.67 -0.49 -0.12", "O 87 (In2GaZn) 3.72 0.26 0.30", "O 113 (InZn3) 3.79 -0.70 -0.67", "O 103 (In2GaZn) 3.92 0.55 -0.24", "O 79 (In2Zn2) 3.96 -0.24 -0.49", "O 85 (In2Zn2) 3.97 -0.09 -0.35", "Zn 65 (5 O) 3.97 -0.62 -0.20"]}, "initial-state_shifts_in_r²SCAN_of_the_cell's_95_O_other_than_a_hydroxyl's": {"mean_change_from_the_perfect_film_of_the_11_within_4_Å_eV": -0.16, "greatest_eV": {"here": 0.66, "at_the_same_sites_in_the_perfect_film": 0.79}, "number_over_+0.8_eV": {"here": 0, "at_the_same_sites_in_the_perfect_film": 0}}, "rough_addition_to_the_shifts_beside_the_defect_if_it_were_alone,_with_no_background_or_free_carriers,_as_a_point_charge_in_the_film's_calculated_static_permittivity_eV": -0.18, "mean_seconds_for_one_hole_on_16_vCPUs,_with_the_last_two_starting_from_r²SCAN's_orbitals": {"the start in PBEsol": 301, "r²SCAN": 467, "LAK": 579, "HSE06": 2577}, "run_times": ["r²SCAN ground state, with core levels and field gradients, in VASP, 2 runs (168 to 169 atoms): 543 to 567 s each on 16 vCPUs (Intel Xeon).", "single points with a core hole in r²SCAN, then LAK, then HSE06, in VASP, 3 runs (169 atoms): 3,477 to 4,518 s each on 16 vCPUs (AMD EPYC, Intel Xeon).", "LAK ground state, with core levels and field gradients, in VASP (169 atoms): 871 s on 16 vCPUs (AMD EPYC).", "HSE06 ground state, with core levels and field gradients, in VASP (169 atoms): 3,854 s on 16 vCPUs (AMD EPYC)."]}